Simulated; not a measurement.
{"material": "R-3m PdCoO₂(01-12) on Pbcn Mo₂C(101)", "family": "joints between two conductors", "design": {"substrate": "Mo2C", "film": "PdCoO2", "fit": 1}, "method": "One abrupt interface between two stoichiometric slabs in vacuum, at 0 K, with the film strained to the substrate. Indices are on the axes of each space group's standard setting. Each crystal was relaxed beforehand in r²SCAN+rVV10 in VASP. The learned potential PET-MAD ranked its faces and endings, and with D3 chose the arrangement, and but for magnetic metals and some other magnets set the film's thinning and inner displacements and each slab's far face, which DFT holds as they are. r²SCAN+rVV10 in our DFT code (PAW, 480 eV, dipole correction) relaxed up to 6 Å on each side of the interface, and the same atoms of each slab alone, for up to three pairs of endings. The values are those of the pair with the highest work of separation less the cost of its two cuts, which is the potential's less what the bare slabs gain in DFT.", "check_against_measurements": {"summary": "The works were compared with published values for 30 pairs. The 6 pairs of solid elements, whose values rest on estimated surface energies, were 0.27 J/m² off (root mean square), but the 24 of a metal on a carbide, nitride or boride, mostly measured as liquid drops and then raised by 28% (the median by which the solid metals' calculated surface energies exceed their liquids' measured surface tensions), were 1.3 J/m² too high on average, and their differences hardly beat predicting none (1.15 against 1.26 J/m²). The work functions of 41 faces, nearly all of elements, were 0.31 eV off, and 0.11 eV too low on average. Works between other compounds, and the distance, are unchecked. About a fifth of the library was added after this comparison: most of its magnets, ordered alloys and semimetals, every crystal of over 24 atoms, and those with Pr, Nd or a noble gas.", "properties": {"work of separation": {"bar": "missed, with an error in a change of 1.18 J/m², against a bar of 0.45 and 1.44 for predicting no change", "least_change_taken_as_resolved": "1.45 J/m²"}, "contact potential": {"bar": "missed, with an error in a change of 0.41 eV, against a bar of 0.30 and 0.82 for predicting no change", "least_change_taken_as_resolved": "0.45 eV"}}}, "warnings": ["Nothing tests how far the two crystals would react in time, or whether this interface could be grown. Other faces, endings or oxygen contents can give very different values."], "substrate": {"formula": "Mo2C", "space_group": "Pbcn", "lattice_lengths_A": [4.721, 6.046, 5.207], "face": "(101)", "cells_in_the_ending": 1, "outer_planes_before_relaxing": "Mo₂C₂, Mo₂ at 0.6 Å, Mo₂C₂ at 1.9 Å, Mo₂ at 2.3 Å", "on_the_relaxed_bare_face": "each element's outermost atom lies at a depth of 0.0 Å for C and 0.2 Å for Mo", "bare_work_function_eV": 4.34}, "film": {"formula": "PdCoO2", "space_group": "R-3m", "lattice_lengths_A": [2.817, 2.817, 17.74], "face": "(01-12)", "cells_in_the_ending": 1, "outer_planes_before_relaxing": "O, PdCo at 0.5 Å, O at 1.1 Å, O at 2.4 Å", "on_the_relaxed_bare_face": "each element's outermost atom lies at a depth of 0.0 Å for O, 0.6 Å for Co and 0.6 Å for Pd", "note": "The lattice lengths are the unstrained crystal's, and the bare levels the strained film's.", "bare_work_function_eV": 5.0}, "fit": "5 cells of PdCoO₂(01-12) on 2 of Mo₂C(101), with [01-1-1] along [010], in 85.0 Å² and 184 atoms; the film is strained by −0.2% and −1.4% in the plane and +0.9% along its normal", "values": {"work_of_separation_J_per_m2": 2.92, "shortest_distance_across_A": 1.94, "contact_potential_eV": 0.66}, "standard_errors": {"work_of_separation_J_per_m2": 0.05, "contact_potential_eV": 0.15, "shortest_distance_across_A": 0.04}, "definitions": {"work_of_separation_J_per_m2": "The energy to part the interface into two relaxed slabs, with the film still strained.", "shortest_distance_across_A": "The shortest distance between an atom of the substrate and one of the film.", "contact_potential_eV": "The film's work function less the substrate's, on the bare faces that join.", "standard_errors": "Rough allowances for tied endings, a field in a slab, charge in r²SCAN's bands or a semimetal's gap on the k-mesh. They aren't statistical, and leave out the method's own error."}, "search": ["the learned potential PET-MAD, with D3's dispersion, relaxed 48 placings of 3 pairs of endings, and has a work of separation of 2.99 J/m² for this one", "Mo₂C ends, before relaxing and in one cell of its face, in Mo₂C₂, Mo₂ at 0.6 Å, Mo₂C₂ at 1.9 Å, Mo₂ at 2.3 Å", "PdCoO₂ ends, before relaxing and in one cell of its face, in O, PdCo at 0.5 Å, O at 1.1 Å, O at 2.4 Å"], "other_endings": ["in the same DFT with Mo₂C ending in Mo, Mo₂C₂ at 1.3 Å, Mo₂ at 1.7 Å, Mo₂C₂ at 3.1 Å (the cut goes through a plane of Mo₂C₂, and leaves it partly filled, with Mo), which ranks 0.00 J/m² behind: contact potential +0.96 eV and work of separation 3.02 J/m², with a bare work function of 4.04 eV for Mo₂C and O–Mo nearest across (its joined cell's furthest atom, of Mo, moved 0.58 Å)", "in the same DFT with Mo₂C ending in MoC₂, Mo₂ at 0.5 Å, Mo₂C₂ at 1.9 Å, Mo₂ at 2.3 Å (the cut goes through a plane of Mo₂C₂, and leaves it partly filled, with MoC₂), which ranks 0.46 J/m² behind: contact potential +0.55 eV and work of separation 2.56 J/m², with a bare work function of 4.46 eV for Mo₂C and O–Mo nearest across (its joined cell's furthest atom, of Mo, moved 0.41 Å)", "another pair of endings ties with the first, in this ranking or in the potential's alone, so its values could have come first"], "bonding": "shortest distance across 1.94 Å (O–Mo, the film's atom first); contacts within 1.17 times their covalent radii and 0.7 Å of both atoms' shortest: O–Mo 7.1 per nm² at 1.94–2.37 Å, Co–C 2.4 per nm² at 2.19–2.24 Å, Pd–C 1.2 per nm² at 2.35 Å, Co–Mo 8.2 per nm² at 2.48–2.97 Å, Pd–Mo 7.1 per nm² at 2.54–3.21 Å", "structure": {"cell_A": [[6.046, 0.0, 0.0], [0.0, 14.057, 0.0], [0.0, 0.0, 36.0]], "symbols": "Mo Mo C C Mo Mo Mo Mo C C Mo Mo Mo Mo C C Mo Mo Mo Mo C C Mo Mo Mo Mo C C Mo Mo Mo Mo C C Mo Mo Mo Mo C C Mo Mo Mo Mo C C Mo Mo Mo Mo C C Mo Mo Mo Mo C C Mo Mo Mo Mo C C Mo Mo Mo Mo C C Mo Mo Mo Mo C C Mo Mo Mo Mo C C Mo Mo O Co Pd O O Co Pd O O Co Pd O O Co Pd O O Co Pd O O Co Pd O O Co Pd O O Co Pd O O Co Pd O O Co Pd O O Co Pd O O Co Pd O O Co Pd O O Co Pd O O Co Pd O O Co Pd O O Co Pd O O Co Pd O O Co Pd O O Co Pd O O Co Pd O O Co Pd O O Co Pd O O Co Pd O O Co Pd O", "substrate_atoms": 84, "positions_from_the_learned_potential_A": [[2.27, 2.81, 6.66], [5.37, 3.0, 6.73], [3.88, 1.52, 6.51], [5.33, 5.01, 6.78], [5.18, 0.01, 7.17], [2.4, 0.2, 7.3], [3.73, 4.96, 8.2], [0.73, 4.92, 8.31], [2.27, 3.47, 8.53], [0.73, 6.98, 8.53], [0.69, 2.04, 8.77], [3.79, 1.98, 8.8], [2.28, 6.82, 9.99], [5.29, 6.83, 10.02], [3.77, 5.37, 10.25], [5.3, 1.88, 10.3], [5.32, 3.96, 10.55], [2.28, 3.92, 10.58], [3.76, 1.74, 11.73], [0.74, 1.71, 11.76], [2.28, 0.28, 12.02], [0.74, 3.79, 12.02], [0.74, 5.87, 12.28], [3.76, 5.84, 12.32], [2.3, 3.63, 13.42], [5.32, 3.61, 13.52], [3.77, 2.17, 13.8], [5.33, 5.71, 13.74], [5.32, 0.75, 14.06], [2.29, 0.72, 14.11], [3.79, 5.6, 15.14], [0.72, 5.55, 15.29], [2.29, 4.11, 15.38], [0.73, 0.6, 15.62], [0.71, 2.7, 15.68], [3.77, 2.63, 15.87], [2.16, 0.45, 17.12], [5.09, 0.56, 16.94], [3.83, 6.04, 17.33], [5.43, 2.59, 17.31], [5.34, 4.6, 17.36], [2.48, 4.54, 17.32], [2.27, 9.84, 6.66], [5.37, 10.03, 6.73], [3.88, 8.55, 6.51], [5.33, 12.04, 6.78], [5.18, 7.04, 7.17], [2.4, 7.23, 7.3], [3.73, 11.99, 8.2], [0.73, 11.95, 8.31], [2.27, 10.5, 8.53], [0.73, 14.01, 8.53], [0.69, 9.07, 8.77], [3.79, 9.01, 8.8], [2.28, 13.85, 9.99], [5.29, 13.86, 10.02], [3.77, 12.4, 10.25], [5.3, 8.91, 10.3], [5.32, 10.99, 10.55], [2.28, 10.95, 10.58], [3.76, 8.77, 11.73], [0.74, 8.74, 11.76], [2.28, 7.31, 12.02], [0.74, 10.82, 12.02], [0.74, 12.9, 12.28], [3.76, 12.87, 12.32], [2.29, 10.68, 13.46], [5.32, 10.66, 13.54], [3.78, 9.23, 13.8], [5.3, 12.74, 13.76], [5.31, 7.79, 14.05], [2.28, 7.77, 14.06], [3.72, 12.61, 15.16], [0.67, 12.59, 15.32], [2.27, 11.12, 15.49], [0.76, 7.63, 15.55], [0.7, 9.72, 15.7], [3.76, 9.58, 15.88], [2.4, 7.42, 16.86], [5.26, 7.53, 16.96], [3.71, 13.06, 17.27], [5.44, 9.52, 17.34], [5.2, 11.53, 17.27], [2.14, 11.62, 17.44], [2.95, 10.21, 29.49], [3.98, 8.81, 28.92], [1.09, 10.22, 28.88], [5.18, 10.22, 28.44], [3.58, 8.81, 27.12], [4.7, 10.22, 26.59], [1.67, 8.81, 26.56], [5.82, 8.81, 26.02], [4.19, 10.22, 24.76], [5.31, 8.81, 24.21], [2.28, 10.22, 24.21], [0.38, 10.21, 23.65], [4.78, 8.82, 22.38], [5.92, 10.21, 21.83], [2.87, 8.81, 21.81], [0.97, 8.81, 21.19], [5.37, 10.24, 20.04], [0.34, 8.87, 19.3], [3.46, 10.22, 19.51], [1.55, 10.29, 18.86], [2.95, 13.03, 29.49], [3.98, 11.62, 28.92], [1.09, 13.03, 28.88], [5.18, 13.03, 28.44], [3.58, 11.62, 27.12], [4.7, 13.03, 26.59], [1.67, 11.62, 26.56], [5.82, 11.62, 26.02], [4.19, 13.03, 24.76], [5.31, 11.62, 24.21], [2.28, 13.03, 24.21], [0.38, 13.03, 23.66], [4.81, 11.62, 22.4], [5.93, 13.04, 21.85], [2.89, 11.63, 21.88], [1.0, 11.63, 21.34], [5.4, 13.05, 20.06], [0.41, 11.64, 19.46], [3.48, 13.04, 19.56], [1.56, 13.03, 18.89], [2.95, 1.78, 29.49], [3.98, 0.37, 28.92], [1.09, 1.78, 28.88], [5.18, 1.78, 28.44], [3.58, 0.38, 27.12], [4.7, 1.78, 26.59], [1.67, 0.38, 26.56], [5.82, 0.38, 26.02], [4.19, 1.78, 24.76], [5.31, 0.38, 24.21], [2.28, 1.78, 24.21], [0.38, 1.78, 23.64], [4.79, 0.38, 22.39], [5.91, 1.78, 21.81], [2.88, 0.38, 21.85], [0.99, 0.38, 21.28], [5.37, 1.74, 19.99], [0.39, 0.37, 19.35], [3.45, 1.77, 19.34], [1.55, 1.68, 18.68], [2.95, 4.59, 29.49], [3.98, 3.19, 28.92], [1.09, 4.59, 28.88], [5.18, 4.59, 28.44], [3.58, 3.19, 27.12], [4.7, 4.59, 26.59], [1.67, 3.19, 26.56], [5.82, 3.19, 26.02], [4.19, 4.59, 24.76], [5.31, 3.19, 24.21], [2.28, 4.59, 24.21], [0.38, 4.59, 23.64], [4.79, 3.18, 22.39], [5.93, 4.59, 21.82], [2.87, 3.15, 21.86], [0.98, 3.16, 21.23], [5.38, 4.57, 20.02], [0.36, 3.12, 19.34], [3.41, 4.57, 19.7], [1.46, 4.59, 18.96], [2.95, 7.4, 29.49], [3.98, 6.0, 28.92], [1.09, 7.4, 28.88], [5.18, 7.4, 28.44], [3.58, 6.0, 27.12], [4.7, 7.41, 26.59], [1.67, 6.0, 26.56], [5.82, 6.0, 26.02], [4.19, 7.41, 24.76], [5.31, 6.0, 24.21], [2.28, 7.4, 24.21], [0.38, 7.41, 23.63], [4.8, 6.0, 22.39], [5.9, 7.42, 21.8], [2.87, 6.03, 21.89], [0.99, 6.02, 21.28], [5.34, 7.45, 19.97], [0.35, 6.03, 19.36], [3.4, 7.45, 19.4], [1.43, 7.45, 18.64]], "relaxed_positions_A": [[2.27, 2.81, 6.66], [5.37, 3.0, 6.73], [3.88, 1.52, 6.51], [5.33, 5.01, 6.78], [5.18, 0.01, 7.17], [2.4, 0.2, 7.3], [3.73, 4.96, 8.2], [0.73, 4.92, 8.31], [2.27, 3.47, 8.53], [0.73, 6.98, 8.53], [0.69, 2.04, 8.77], [3.79, 1.98, 8.8], [2.28, 6.82, 9.99], [5.29, 6.83, 10.02], [3.77, 5.37, 10.25], [5.3, 1.88, 10.3], [5.32, 3.96, 10.55], [2.28, 3.92, 10.58], [3.76, 1.74, 11.73], [0.74, 1.71, 11.76], [2.28, 0.28, 12.02], [0.74, 3.79, 12.02], [0.74, 5.87, 12.28], [3.76, 5.84, 12.32], [2.32, 3.65, 13.41], [5.32, 3.61, 13.5], [3.79, 2.18, 13.81], [5.33, 5.71, 13.76], [5.34, 0.77, 14.04], [2.31, 0.71, 14.11], [3.76, 5.6, 15.13], [0.73, 5.56, 15.28], [2.3, 4.12, 15.38], [0.74, 0.61, 15.6], [0.72, 2.69, 15.69], [3.78, 2.64, 15.87], [2.16, 0.49, 17.14], [5.12, 0.59, 16.94], [3.83, 6.01, 17.3], [5.47, 2.61, 17.35], [5.36, 4.64, 17.33], [2.48, 4.53, 17.34], [2.27, 9.84, 6.66], [5.37, 10.03, 6.73], [3.88, 8.55, 6.51], [5.33, 12.04, 6.78], [5.18, 7.04, 7.17], [2.4, 7.23, 7.3], [3.73, 11.99, 8.2], [0.73, 11.95, 8.31], [2.27, 10.5, 8.53], [0.73, 14.01, 8.53], [0.69, 9.07, 8.77], [3.79, 9.01, 8.8], [2.28, 13.85, 9.99], [5.29, 13.86, 10.02], [3.77, 12.4, 10.25], [5.3, 8.91, 10.3], [5.32, 10.99, 10.55], [2.28, 10.95, 10.58], [3.76, 8.77, 11.73], [0.74, 8.74, 11.76], [2.28, 7.31, 12.02], [0.74, 10.82, 12.02], [0.74, 12.9, 12.28], [3.76, 12.87, 12.32], [2.29, 10.7, 13.47], [5.3, 10.66, 13.52], [3.78, 9.23, 13.83], [5.29, 12.74, 13.77], [5.33, 7.8, 14.03], [2.28, 7.79, 14.07], [3.7, 12.64, 15.16], [0.68, 12.6, 15.29], [2.24, 11.15, 15.5], [0.75, 7.65, 15.56], [0.68, 9.74, 15.74], [3.74, 9.63, 15.89], [2.43, 7.44, 16.86], [5.27, 7.52, 17.0], [3.73, 13.11, 17.26], [5.43, 9.5, 17.4], [5.17, 11.53, 17.27], [2.21, 11.66, 17.46], [2.93, 10.24, 29.48], [3.95, 8.83, 28.91], [1.06, 10.24, 28.87], [5.15, 10.24, 28.42], [3.55, 8.84, 27.11], [4.67, 10.24, 26.58], [1.64, 8.84, 26.55], [5.79, 8.84, 26.01], [4.16, 10.24, 24.75], [5.28, 8.84, 24.2], [2.26, 10.24, 24.19], [0.36, 10.24, 23.65], [4.76, 8.84, 22.37], [5.9, 10.24, 21.82], [2.84, 8.84, 21.82], [0.95, 8.84, 21.2], [5.36, 10.27, 20.03], [0.33, 8.89, 19.28], [3.44, 10.27, 19.55], [1.58, 10.32, 18.86], [2.93, 13.05, 29.48], [3.95, 11.65, 28.91], [1.06, 13.05, 28.87], [5.15, 13.05, 28.42], [3.55, 11.65, 27.11], [4.67, 13.05, 26.58], [1.64, 11.65, 26.55], [5.79, 11.65, 26.01], [4.16, 13.05, 24.75], [5.28, 11.65, 24.2], [2.26, 13.05, 24.19], [0.36, 13.06, 23.66], [4.77, 11.65, 22.39], [5.9, 13.06, 21.84], [2.86, 11.65, 21.9], [0.97, 11.66, 21.33], [5.38, 13.06, 20.04], [0.39, 11.66, 19.4], [3.46, 13.07, 19.6], [1.57, 13.06, 18.9], [2.93, 1.8, 29.48], [3.95, 0.4, 28.91], [1.06, 1.81, 28.87], [5.15, 1.81, 28.42], [3.55, 0.4, 27.11], [4.67, 1.81, 26.58], [1.64, 0.4, 26.55], [5.79, 0.4, 26.01], [4.16, 1.81, 24.75], [5.28, 0.4, 24.2], [2.26, 1.81, 24.19], [0.36, 1.81, 23.64], [4.76, 0.4, 22.39], [5.88, 1.8, 21.81], [2.85, 0.41, 21.87], [0.96, 0.4, 21.29], [5.35, 1.76, 19.99], [0.38, 0.39, 19.34], [3.44, 1.77, 19.41], [1.57, 1.7, 18.71], [2.93, 4.62, 29.48], [3.95, 3.21, 28.91], [1.06, 4.62, 28.87], [5.15, 4.62, 28.42], [3.55, 3.21, 27.11], [4.67, 4.62, 26.58], [1.64, 3.21, 26.55], [5.79, 3.21, 26.01], [4.16, 4.62, 24.75], [5.28, 3.21, 24.2], [2.26, 4.62, 24.19], [0.36, 4.62, 23.64], [4.76, 3.21, 22.38], [5.9, 4.62, 21.81], [2.83, 3.17, 21.87], [0.95, 3.19, 21.23], [5.36, 4.6, 20.0], [0.34, 3.14, 19.33], [3.39, 4.59, 19.71], [1.47, 4.6, 18.99], [2.93, 7.43, 29.48], [3.95, 6.02, 28.91], [1.06, 7.43, 28.87], [5.15, 7.43, 28.42], [3.55, 6.02, 27.11], [4.67, 7.43, 26.58], [1.64, 6.02, 26.55], [5.79, 6.02, 26.01], [4.16, 7.43, 24.75], [5.28, 6.03, 24.2], [2.26, 7.43, 24.19], [0.35, 7.43, 23.62], [4.76, 6.03, 22.38], [5.88, 7.44, 21.79], [2.83, 6.05, 21.88], [0.95, 6.04, 21.26], [5.33, 7.48, 19.94], [0.33, 6.06, 19.33], [3.37, 7.51, 19.44], [1.45, 7.47, 18.67]], "largest_force_eV_per_A": 0.068}, "run_times": ["structure search with the learned potential PET-MAD and D3 (184 atoms): 529 s on 16 vCPUs (AMD EPYC).", "r²SCAN+rVV10 relaxation of a slab in our DFT code, 8 runs (84 to 184 atoms): 95 to 3,136 s each on 16 vCPUs (AMD EPYC).", "r²SCAN+rVV10 single point of a slab in our DFT code, 7 runs (84 to 184 atoms): 44 to 603 s each on 16 vCPUs (AMD EPYC, Intel Xeon)."]}